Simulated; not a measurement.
{"defect": "a vacancy of O", "passivant": "N", "place": "2.0 Å into the amorphous HfO₂ from interface 1, amorphous In₂O₃ under amorphous HfO₂", "stack": "amorphous HfO₂ on amorphous In₂O₃", "series": ["the passivants of one O vacancy (at O224, a vacancy of O) in a stack of amorphous HfO₂ on amorphous In₂O₃, by the passivant", "N at the O vacancy of amorphous HfO₂ in a stack of amorphous HfO₂ on amorphous In₂O₃, by its depth at interface 1, amorphous In₂O₃ under amorphous HfO₂"], "model": "The clean cell has 250 atoms and is 11.0 × 11.0 Å in the plane. It repeats 14 Å of amorphous In₂O₃ and 12 Å of amorphous HfO₂, with no vacuum. The periodic stack has 14 Å of amorphous In₂O₃ and 12 Å of amorphous HfO₂, with two abrupt interfaces and no hydrogen. Both glasses were melted and quenched together, with walls to keep their cations from mixing, on the learned potential NEP89, and then annealed on the learned potential PET-MAD, while a restraint kept the layers from polarising along the normal. This one was chosen from 8 that r²SCAN relaxed, by their energies, gaps, built-in fields and odd coordinations. r²SCAN aged it by keeping whichever of 420 local disturbances lowered it without ordering the glass further, and relaxed its atoms and its period at a fixed area. It is one model of many possible local structures.", "method": "Plane-wave PAW DFT in our DFT code, with waves that fade out about a cutoff of 510 eV and end at 561, the one k-point (¼, ¼, ¼) and 0.01 eV of Gaussian smearing. The meta-GGA r²SCAN and the screened hybrid HSE06 each relaxed all the atoms, at a fixed lattice. The learned potential PET-MAD, which knows no charge, relaxed 40 starts of the bare defect and 76 with the passivant, and proposed their forms. Rough neutral single points, and then the relaxed states' orbitals, suggested which charges could be stable with the Fermi level between about -0.3 and 3.6 eV on HSE06's scale below. No charge past ±4 was tried, nor past ±2 in a cell that differs from the clean one only by an O atom or an added H. This case is an exception, as its search went on to +5. r²SCAN relaxed the likeliest forms, and any that were built by rule, with the charge +2, +1 or 0 when bare and +5, +4, +3, +2, +1, 0 or −1 with the passivant. In each charge that the bare defect or the passivated one held, it also relaxed any new form among the lowest two that another learned potential found from those forms and 32 or more distortions. For the bare and the passivated defect that search had two rounds, whose starts and forms are counted together, repeats included. The second had more and other distortions, and handed up to twice as many forms to r²SCAN. At the last, a form with another O on the guest's site also counted if the guest was near that site and bonded to that O, or about as near as in the form that it replaced. HSE06 relaxed the lowest of them, and further starts. Each charge's lowest state was then solved again with a free spin and a search for lower electronic states. A charge counts only if it stays at the defect, and its periodic images are removed by this study's own solution of Komsa and Pasquarello's model for layered dielectrics. The single points are only of the charges that HSE06 holds. So small a cell can't show a shallow level. A layer's band edges are calculated apart, in the same functional on a k-mesh, and lined up by the potential at its inner atoms. They are the bulk material's, and lack a thin layer's confinement, though a monolayer's are those of the lone sheet. A crystal's have r²SCAN's shift from spin–orbit coupling, which nothing else has, and a glass's lie in the tails of its bands. No energy has vibrations or temperature.", "known_errors": "Against 10 measured activation energies of H₂'s reaction with dangling bonds and of the H's loss, with zero-point terms, HSE06 was 0.35 eV off on average (16% of their size). That missed our marks, but beat predicting no change between like cases. The others' mean misses were: HISS 0.36 eV (17%), r²SCAN 0.39 eV (18%). At the Si and Ge of a channel, its barriers counted from H₂ in the gas were on average 0.33 eV too low (21%), and its energies to free an H atom 0.48 eV too high (18%). Some of the measured barriers count from H₂ dissolved in the oxide, which could move that first error by 0.1 eV (6%) either way. Those are all in Si, SiGe, SiC or SiO₂, and no other material's, passivant's or step's energy was checked. r²SCAN's anharmonic X–H stretches were on average 2.6% from 12 measured ones, some of them on free surfaces. That failed our check, as it did no better between like cases than predicting no change. Against 10 measured levels of dangling bonds at Si and SiC under SiO₂, HSE06 was 0.58 eV off on average (28% of the gap). That failed our check, as it did no better between like cases than predicting no change. On Si its +1/0 levels were on average 0.31 eV too low (28%), and its 0/−1 levels 0.13 eV too high (12%). On SiC those of a C adatom over a second-layer C, which may not be the measured centre, were 2.01 eV too high (62%). Against 46 measured levels of main-group defects in bulk crystals, placed in the middle of such stacks' channels, HSE06 gave a value for 43, and was 0.13 eV off on average (7% of the gap). That missed our marks, but beat predicting no change between like cases. Against 24 measured levels of transition metals placed likewise, HSE06 was 0.18 eV off on average (13% of the gap). That passed our check. Against 9 measured levels in insulators, which are less surely assigned, HSE06 gave a value for 7, and was 0.54 eV off on average (8% of the insulator's calculated gap), mostly too low. That missed our marks, but beat predicting no change between like cases. Against 36 measured valence offsets at insulators, HSE06 was 0.73 eV off on average (36% of their size), mostly too low. That missed our marks, but beat predicting no change between like cases. HSE06's isotropic hyperfine couplings were a median of 22% from 9 measured ones. That missed our marks, but beat predicting no change between like cases. A 4×4 k-mesh moved r²SCAN's formation energies of seven defects by up to 0.03 eV (about 1%) in a stack on Si that is 12 Å wide, and a Si vacancy's by 0.18 eV (about 5%) in one of 11 Å. The search for forms had one round unless the method says two, and it can miss a lower one, above all in a glass. After one round, a harder search put some charge over 0.1 eV lower in r²SCAN in 18 of 70 random defects, by 0.55 eV on average (19% of those formation energies) and up to 1.3. After two, a third round did so in 8 of 50 others, by 0.47 eV on average (23% of those formation energies) and up to 1.0. A state with fewer than two unpaired electrons had our DFT code's light search for lower electronic states, and its standard one lowered none of 180 such states. In 139 defects, VASP's r²SCAN levels on the same structures differed by 0.02 eV on average (0.8% of the first layer's HSE06 gap). In 73 cases drawn at random, a wider search from another seed found a passivated form over 0.1 eV lower in r²SCAN for 21, by up to 3.44 eV (74% of its binding energy). In 69 cases, VASP's r²SCAN binding energy on the same structures differed by 0.03 eV on average (0.5%).", "notes": ["In HSE06's charge +5 the passivant has left the vacancy's neighbours, and bonds only to O197 and O243. The vacancy has itself moved or spread, so that charge's energies and levels include a rearrangement, which the bare defect's may lack. ", "In HSE06's charge +4 and +3 the passivated vacancy has moved or spread, by the test that the bare one has. Such a charge's energies and levels include that rearrangement.", "At a level outside the gap of amorphous In₂O₃, one of the two charges would in time give its carrier to those bands. It stays at the defect here, since this thin cell's gap is wider or its own atoms hold it.", "Bare: No vacancy was annealed. An ionic glass can close up around an ionised one, so charge +2 may reach lower forms, which would raise its levels. In two bulk cells of amorphous IGZO, anneals gained 0.5 to 0.9 eV, though much of that may have been the glass's own ageing.", "Bare: The defect may have further levels in its own layer's wider gap, since a charge whose orbital lies in the bands of amorphous In₂O₃ can't be kept on it here.", "With the passivant: In HSE06 these atoms have left their sites in the clean stack, by up to 3.2 Å: in charge +5, +2 and +1, O197; in charge +4 and +3, N251 and O197. The energies and levels of such a charge include that rearrangement.", "With the passivant: In charge +2 the atoms ended in different forms in HSE06 and r²SCAN, so part of their difference is one of structure.", "With the passivant: In HSE06's charge +5, +4, +3 and +2 the stack has rebonded well beyond the defect, and an atom over 5 Å away has moved by over 1 Å. Its energy and levels include that rearrangement.", "With the passivant: The defect may have further levels in its own layer's wider gap, since a charge whose orbital lies in the bands of amorphous In₂O₃ can't be kept on it here.", "Bare: In HSE06's charge +2 the atoms that have moved or rebonded reach nearly or right across the cell, so that form may need its own periodic images. "], "conventions": "Edges, levels and orbitals count from each functional's own valence edge of amorphous In₂O₃, where that layer comes nearest to the bare defect. A built-in field makes that edge vary with depth, which moves any energy that changes the charge. A binding energy is what it takes to remove the passivant, and a reaction energy is negative where passivation gives energy off. An energy at an edge or at mid-gap has the Fermi level there in amorphous In₂O₃, and each defect in its lowest held charge. Atoms keep their numbers in the clean stack, added ones follow those, and z runs across the layers. Each near atom is at its periodic image nearest the defect, so a bond may cross the cell's edge. An IAO charge is an atom's charge in our DFT code's intrinsic atomic orbitals.", "band_edges_eV": {"HSE06": {"amorphous In₂O₃": {"valence": 0.0, "conduction": 2.04}, "amorphous HfO₂": {"valence": -0.28, "conduction": 5.27}}, "HISS": {"amorphous In₂O₃": {"valence": 0.0, "conduction": 2.96}, "amorphous HfO₂": {"valence": -0.31, "conduction": 6.05}}, "TASK": {"amorphous In₂O₃": {"valence": 0.0, "conduction": 2.02}, "amorphous HfO₂": {"valence": -0.29, "conduction": 5.03}}, "r²SCAN": {"amorphous In₂O₃": {"valence": 0.0, "conduction": 1.12}, "amorphous HfO₂": {"valence": -0.28, "conduction": 4.16}}}, "binding_energy_eV": {"against a free N atom": {"with both in charge 0": {"HSE06": 4.34, "HISS": 4.48}, "at the valence edge": {"HSE06": 7.93, "HISS": 9.08, "r²SCAN": 5.44}, "at mid-gap": {"HSE06": 4.87}}}, "effect on the gap of amorphous In₂O₃": {"bare, it has the charge +2 across the gap, as a fixed charge or an ionised donor; with the passivant, it has a deep level in the gap, but in charge +5 the passivant has left the vacancy, though the search didn't reach charge +7, which may be lower": ["HSE06", "HISS", "TASK", "r²SCAN"]}, "lowest_held_charges_as_the_Fermi_level_rises_through_that_gap": {"bare": {"HSE06": ["+2"], "HISS": ["+2"], "TASK": ["+2"], "r²SCAN": ["+2"]}, "passivated": {"HSE06": ["+5", "+4", "+1"], "HISS": ["+5", "+4", "+2", "+1", "−1"], "TASK": ["+5", "+4", "+1", "−1"], "r²SCAN": ["+5", "+4"]}}, "charge_transition_levels_eV": {"passivated": {"+5/+4": {"HSE06": 1.12, "HISS": 1.43, "TASK": 0.54, "r²SCAN": 0.36}, "+4/+3, which are never the lowest together in HSE06": {"HSE06": 2.28, "TASK": 1.56, "r²SCAN": 1.41}, "+4/+1": {"HSE06": 2.01, "HISS": 2.52, "TASK": 1.24, "r²SCAN": 1.17}, "+3/+2, which are never the lowest together in HSE06": {"HSE06": 1.75, "HISS": 2.15, "TASK": 1.04, "r²SCAN": 0.85}, "+2/+1, which are never the lowest together in HSE06": {"HSE06": 2.0, "HISS": 2.57, "r²SCAN": 1.26}, "+1/0, which are never the lowest together in HSE06": {"HSE06": 2.81, "HISS": 3.17, "TASK": 1.95, "r²SCAN": 1.89}, "+1/−1": {"HSE06": 2.3, "HISS": 2.77, "TASK": 1.56, "r²SCAN": 1.49}, "0/−1, which are never the lowest together in HSE06": {"HSE06": 1.79, "HISS": 2.38, "TASK": 1.17, "r²SCAN": 1.09}}}, "agreement_of_the_functionals": {"spread_of_the_binding_energy_at_mid-gap": "0.91 eV, or 19% of HSE06's binding energy", "all_give_the_reaction_with_the_elements_one_sign": true}, "bare_at_mid-gap_in_HSE06": [{"charge": "+2", "net_spin_moment_mu_B": 0, "atoms": [{"atom": "Hf145", "bonds_angstrom": {"O207": 1.976, "O231": 2.004, "O204": 2.011, "O191": 2.016, "O68": 2.203}, "iao_charge": 1.59, "iao_charge_in_the_clean_stack": 1.61}, {"atom": "In31", "bonds_angstrom": {"O237": 2.049, "O56": 2.054, "O190": 2.114, "O191": 2.159, "O218": 2.26}, "iao_charge": 1.17, "iao_charge_in_the_clean_stack": 1.18}, {"atom": "Hf139", "bonds_angstrom": {"O197": 1.973, "O107": 2.032, "O237": 2.037, "O113": 2.083, "O243": 2.42, "O250": 2.424, "O220": 2.727}, "iao_charge": 1.61, "iao_charge_in_the_clean_stack": 1.65}, {"atom": "Hf149", "bonds_angstrom": {"O243": 1.973, "O93": 2.025, "O190": 2.044, "O95": 2.097, "O218": 2.164, "O219": 2.584}, "iao_charge": 1.54, "iao_charge_in_the_clean_stack": 1.56}, {"atom": "O129", "bonds_angstrom": {"Hf169": 2.054, "Hf131": 2.107, "Hf166": 2.119}, "bond_angles_degrees": [102.8, 104.1, 121.2], "iao_charge": -0.77, "iao_charge_in_the_clean_stack": -0.78}, {"atom": "Hf147", "bonds_angstrom": {"O190": 1.999, "O203": 2.064, "O201": 2.144, "O174": 2.169, "O102": 2.172, "O185": 2.197}, "iao_charge": 1.66, "iao_charge_in_the_clean_stack": 1.64}, {"atom": "Hf166", "bonds_angstrom": {"O177": 2.04, "O174": 2.072, "O129": 2.119, "O183": 2.126, "O68": 2.185, "O204": 2.217, "O98": 2.276}, "iao_charge": 1.53, "iao_charge_in_the_clean_stack": 1.5}, {"atom": "O197", "bonds_angstrom": {"Hf139": 1.973, "Hf141": 1.979}, "bond_angles_degrees": [111.5], "iao_charge": -0.74, "iao_charge_in_the_clean_stack": -0.74}], "distances_across_the_defect_angstrom": {"In31–Hf149": 3.09, "Hf145–In31": 3.57, "In31–Hf139": 3.6, "Hf139–Hf149": 4.12, "Hf145–Hf139": 4.56, "Hf145–Hf149": 4.97}, "new_bonds_angstrom": {"In29–O116": 2.44, "In31–O218": 2.26, "Hf139–O220": 2.73, "Hf139–O250": 2.42, "Hf149–O219": 2.58}, "broken_bonds_angstrom": {"O129–Hf147": 3.03, "Hf166–O197": 3.22}, "largest_move_of_a_host_atom_angstrom": {"within 5 Å": 0.65, "beyond": 0.35}, "included_correction_for_periodic_images_eV": 0.17}], "passivated_in_HSE06": [{"charge": "+5", "net_spin_moment_mu_B": 0, "atoms": [{"atom": "N251", "bonds_angstrom": {"O197": 1.238, "O243": 1.249, "Hf139": 2.648}, "bond_angles_degrees": [110.8, 112.3, 128.9], "iao_charge": 0.34}, {"atom": "In2", "bonds_angstrom": {"O67": 2.103, "O54": 2.104, "O223": 2.115, "O73": 2.306, "O122": 2.319, "O216": 2.368}, "iao_charge": 1.27, "iao_charge_in_the_clean_stack": 1.25}, {"atom": "O79", "bonds_angstrom": {"In8": 2.089, "In48": 2.144, "In4": 2.19}, "bond_angles_degrees": [102.5, 108.3, 121.8], "iao_charge": -0.8, "iao_charge_in_the_clean_stack": -0.79}, {"atom": "In12", "bonds_angstrom": {"O111": 1.987, "O87": 2.108, "O61": 2.114, "O107": 2.12, "O130": 2.426}, "iao_charge": 1.22}, {"atom": "O220", "bonds_angstrom": {"Hf139": 2.057, "In3": 2.061, "In21": 2.14}, "bond_angles_degrees": [95.2, 106.8, 134.3], "iao_charge": -0.78, "iao_charge_in_the_clean_stack": -0.84}, {"atom": "In15", "bonds_angstrom": {"O64": 2.025, "O127": 2.093, "O87": 2.152, "O88": 2.201, "O96": 2.228}, "iao_charge_in_the_clean_stack": 1.22}, {"atom": "O111", "bonds_angstrom": {"In12": 1.987, "In51": 2.104, "In23": 2.385}, "bond_angles_degrees": [86.7, 112.9, 152.9], "iao_charge": -0.82, "iao_charge_in_the_clean_stack": -0.82}, {"atom": "In18", "bonds_angstrom": {"O112": 2.045, "O202": 2.081, "O60": 2.144, "O115": 2.169, "O91": 2.193}, "iao_charge": 1.21, "iao_charge_in_the_clean_stack": 1.2}], "new_bonds_angstrom": {"In2–O216": 2.37, "O95–Hf165": 2.58, "O119–Hf164": 2.23, "O130–Hf139": 2.26, "Hf134–O186": 2.25, "Hf139–O220": 2.06, "Hf139–O250": 2.3, "Hf139–N251": 2.65, "Hf145–O243": 2.79, "Hf149–O197": 2.27, "Hf149–O219": 2.25, "Hf156–O197": 2.58, "O197–N251": 1.24, "O243–N251": 1.25}, "broken_bonds_angstrom": {"In12–O220": 3.02, "In18–O116": 2.53, "O129–Hf131": 3.1, "Hf139–O197": 3.3, "Hf139–O243": 3.57, "Hf141–O197": 3.66, "Hf143–O186": 3.46, "Hf156–O243": 4.48, "Hf166–O197": 5.55, "Hf169–O183": 3.52}, "largest_move_of_a_host_atom_angstrom": {"within 5 Å": 3.03, "beyond": 1.25}, "localised_orbitals": [{"eV": 2.18, "spin": "both", "filling": 0.0, "share_on_the_near_atoms": 0.95, "largest_shares": {"N251": 0.44, "O197": 0.21, "O243": 0.18}}], "included_correction_for_periodic_images_eV": 0.91, "near_atoms_angstrom": {"O243": [0.28, -0.77, -0.11], "N251": [0.45, -1.89, -0.63], "Hf145": [1.3, 1.81, -0.33], "O207": [-0.12, 2.06, 1.02], "In31": [-1.56, 0.15, -1.7], "O191": [-0.07, 1.63, -1.87], "O218": [-2.29, 0.35, 1.12], "Hf149": [-1.78, -1.66], "O197": [-0.24, -2.77, -0.1], "O204": [2.48, 0.89, 0.98], "O190": [-2.46, -1.45, -0.76], "Hf132": [-0.93, 1.15], "O237": [-0.53, -1.05, -3.01], "O95": [-1.35, -0.84, 2.97], "O119": [1.03, 0.07, 3.39], "Hf134": [-0.55, 2.38], "Hf139": [0.93, -2.48, -3.17], "O107": [2.35, -1.17, -3.7], "In3": [-1.79, -1.43, -4.72], "O220": [-0.25, -2.8, -4.82], "O202": [3.06, 2.3, -4.12], "O130": [1.92, -3.89, -4.64], "In12": [2.45, -1.78, -5.73], "O60": [-5.47, 2.54], "O61": [3.21, 0.18, -5.9], "In21": [-0.14, -4.93, -4.73], "In18": [4.65, 3.62, -4.3], "O91": [-4.47, 4.62, -3.75], "O87": [4.28, -5.61], "O111": [2.05, -2.26, -7.61], "O112": [4.0, 5.32, -5.24], "O115": [-5.31, -6.04], "O88": [-5.05, -1.19, -7.0], "In51": [2.07, -0.6, -8.9], "In15": [4.75, -2.9, -7.7], "In8": [5.06, 4.53, -7.36], "In4": [-3.28, 2.57, -9.11], "O96": [3.62, -4.79, -8.04], "O64": [-4.53, -3.65, -8.46], "O127": [3.9, -2.14, -9.46], "In23": [2.31, -3.61, -9.56], "O79": [-4.89, 4.06, -9.1], "O223": [3.02, 3.48, -10.47], "In48": [-3.88, -5.17, -9.78], "O73": [-4.92, -11.27], "O67": [-5.47, -4.49, -10.99], "In2": [4.51, 4.7, -11.35], "O122": [-4.23, 4.46, -11.81], "O54": [4.58, 2.99, -12.57], "O216": [4.55, -5.33, 12.73]}}, {"charge": "+4", "net_spin_moment_mu_B": 1, "atoms": [{"atom": "N251", "bonds_angstrom": {"O197": 1.326, "O243": 1.346, "Hf139": 2.392}, "bond_angles_degrees": [107.3, 115.0, 126.7], "iao_charge": 0.11}, {"atom": "In2", "bonds_angstrom": {"O67": 2.108, "O54": 2.109, "O223": 2.115, "O122": 2.297, "O73": 2.326, "O216": 2.42}, "iao_charge": 1.26, "iao_charge_in_the_clean_stack": 1.25}, {"atom": "O79", "bonds_angstrom": {"In8": 2.108, "In48": 2.151, "In4": 2.214}, "bond_angles_degrees": [101.6, 107.5, 119.7], "iao_charge": -0.8, "iao_charge_in_the_clean_stack": -0.79}, {"atom": "In12", "bonds_angstrom": {"O111": 1.998, "O87": 2.115, "O107": 2.129, "O61": 2.145, "O130": 2.336}, "iao_charge": 1.22}, {"atom": "O220", "bonds_angstrom": {"Hf139": 2.062, "In3": 2.072, "In21": 2.159}, "bond_angles_degrees": [97.1, 105.3, 132.6], "iao_charge": -0.79, "iao_charge_in_the_clean_stack": -0.84}, {"atom": "In15", "bonds_angstrom": {"O64": 2.031, "O127": 2.099, "O87": 2.141, "O88": 2.202, "O96": 2.237}, "iao_charge_in_the_clean_stack": 1.22}, {"atom": "O111", "bonds_angstrom": {"In12": 1.998, "In51": 2.101, "In23": 2.373}, "bond_angles_degrees": [87.1, 114.6, 152.6], "iao_charge_in_the_clean_stack": -0.82}, {"atom": "In18", "bonds_angstrom": {"O112": 2.043, "O202": 2.083, "O60": 2.137, "O115": 2.164, "O91": 2.198}, "iao_charge": 1.21, "iao_charge_in_the_clean_stack": 1.2}], "new_bonds_angstrom": {"In2–O216": 2.42, "In29–O116": 2.48, "In31–O243": 2.34, "O119–Hf164": 2.27, "O130–Hf139": 2.53, "Hf134–O186": 2.27, "Hf139–O220": 2.06, "Hf139–O250": 2.36, "Hf139–N251": 2.39, "Hf149–O197": 2.18, "Hf149–O219": 2.34, "Hf156–O197": 2.32, "O197–N251": 1.33, "O243–N251": 1.35}, "broken_bonds_angstrom": {"In2–O79": 2.71, "In12–O220": 2.92, "In15–O111": 2.76, "In18–O116": 2.55, "O129–Hf131": 3.09, "Hf139–O197": 3.19, "Hf139–O243": 3.37, "Hf141–O197": 3.71, "Hf143–O186": 3.44, "Hf156–O243": 4.29, "Hf166–O197": 5.73, "Hf169–O183": 3.52}, "largest_move_of_a_host_atom_angstrom": {"within 5 Å": 3.18}, "hirshfeld_spins": {"N251": 0.54, "O197": 0.19, "O243": 0.14}, "hyperfine_couplings_MHz": [{"atom": "In31", "isotope": "In-115", "isotropic": 130.9, "principal_values": [124.6, 125.4, 142.7]}, {"atom": "N251", "isotope": "N-14", "isotropic": 44.7, "principal_values": [6.8, 8.2, 119.1]}, {"atom": "O197", "isotope": "O-17", "isotropic": -28.2, "principal_values": [-94.8, 3.9, 6.4]}, {"atom": "O243", "isotope": "O-17", "isotropic": -19.1, "principal_values": [-66.3, 3.0, 5.9]}], "localised_orbitals": [{"eV": 0.21, "spin": "up", "filling": 1.0, "share_on_the_near_atoms": 0.94, "largest_shares": {"N251": 0.41, "O197": 0.21, "O243": 0.18}}, {"eV": 3.36, "spin": "down", "filling": 0.0, "share_on_the_near_atoms": 0.92, "largest_shares": {"N251": 0.46, "O197": 0.15, "O243": 0.11}}], "included_correction_for_periodic_images_eV": 0.52}, {"charge": "+3", "net_spin_moment_mu_B": 0, "atoms": [{"atom": "N251", "bonds_angstrom": {"O197": 1.429, "O243": 1.434, "Hf139": 2.219, "Hf141": 2.836}, "bond_angles_degrees": [93.2, 102.1, 106.7, 111.1, 121.1, 122.3], "iao_charge": -0.16}, {"atom": "In12", "bonds_angstrom": {"O111": 2.015, "O87": 2.142, "O107": 2.149, "O61": 2.192, "O130": 2.283}, "iao_charge": 1.22}, {"atom": "O220", "bonds_angstrom": {"In3": 2.091, "Hf139": 2.122, "In21": 2.196}, "bond_angles_degrees": [98.5, 102.5, 127.7], "iao_charge": -0.81, "iao_charge_in_the_clean_stack": -0.84}, {"atom": "In18", "bonds_angstrom": {"O112": 2.043, "O202": 2.084, "O60": 2.128, "O115": 2.162, "O91": 2.21}, "iao_charge": 1.2, "iao_charge_in_the_clean_stack": 1.2}, {"atom": "O116", "bonds_angstrom": {"Hf153": 2.098, "Hf142": 2.128, "In29": 2.429}, "bond_angles_degrees": [96.6, 109.6, 147.3], "iao_charge": -0.79, "iao_charge_in_the_clean_stack": -0.78}, {"atom": "O129", "bonds_angstrom": {"Hf169": 2.068, "Hf166": 2.083, "Hf147": 2.184}, "bond_angles_degrees": [107.4, 110.4, 130.2], "iao_charge": -0.76, "iao_charge_in_the_clean_stack": -0.78}, {"atom": "Hf131", "bonds_angstrom": {"O180": 1.982, "O218": 2.036, "O177": 2.072, "O123": 2.081, "O171": 2.209, "O56": 2.317}, "iao_charge": 1.57, "iao_charge_in_the_clean_stack": 1.6}, {"atom": "Hf139", "bonds_angstrom": {"O107": 1.987, "O237": 2.022, "O113": 2.079, "O220": 2.122, "N251": 2.219, "O250": 2.406}, "iao_charge": 1.56, "iao_charge_in_the_clean_stack": 1.65}], "new_bonds_angstrom": {"In29–O116": 2.43, "In31–O243": 2.3, "O95–Hf165": 2.69, "O119–Hf164": 2.29, "Hf134–O186": 2.29, "Hf139–O220": 2.12, "Hf139–O250": 2.41, "Hf139–N251": 2.22, "Hf149–O197": 2.11, "Hf149–O219": 2.41, "Hf156–O197": 2.21, "O197–N251": 1.43, "O243–N251": 1.43}, "broken_bonds_angstrom": {"In12–O220": 2.68, "In18–O116": 2.53, "O129–Hf131": 3.01, "Hf139–O197": 3.04, "Hf139–O243": 3.2, "Hf141–O197": 3.52, "Hf143–O186": 3.41, "Hf156–O243": 4.27, "Hf166–O197": 5.81, "Hf169–O183": 3.48}, "largest_move_of_a_host_atom_angstrom": {"within 5 Å": 3.21}, "localised_orbitals": [{"eV": 1.2, "spin": "both", "filling": 1.0, "share_on_the_near_atoms": 0.94, "largest_shares": {"N251": 0.46, "O197": 0.18, "O243": 0.14}}], "included_correction_for_periodic_images_eV": 0.26}, {"charge": "+2", "net_spin_moment_mu_B": 1, "atoms": [{"atom": "N251", "bonds_angstrom": {"O197": 1.329, "Hf145": 2.179, "In31": 2.329, "Hf149": 2.336}, "bond_angles_degrees": [78.8, 82.9, 95.6, 99.5, 125.7, 155.5], "iao_charge": -0.36}, {"atom": "O197", "bonds_angstrom": {"N251": 1.329, "Hf139": 2.252}, "bond_angles_degrees": [119.5], "iao_charge": -0.36, "iao_charge_in_the_clean_stack": -0.74}, {"atom": "In13", "bonds_angstrom": {"O84": 2.056, "O185": 2.07, "O60": 2.096, "O56": 2.099, "O174": 2.273}, "iao_charge": 1.19, "iao_charge_in_the_clean_stack": 1.19}, {"atom": "O90", "bonds_angstrom": {"In38": 2.117, "In1": 2.159, "Hf146": 2.228}, "bond_angles_degrees": [104.4, 105.4, 107.9], "iao_charge": -0.82, "iao_charge_in_the_clean_stack": -0.81}, {"atom": "O129", "bonds_angstrom": {"Hf169": 2.059, "Hf166": 2.092, "Hf147": 2.142}, "bond_angles_degrees": [109.4, 112.6, 134.6], "iao_charge": -0.76, "iao_charge_in_the_clean_stack": -0.78}, {"atom": "Hf131", "bonds_angstrom": {"O180": 1.993, "O218": 2.018, "O123": 2.053, "O177": 2.09, "O171": 2.18, "O56": 2.337}, "iao_charge": 1.56, "iao_charge_in_the_clean_stack": 1.6}, {"atom": "Hf141", "bonds_angstrom": {"O183": 1.926, "O201": 2.018, "O250": 2.044, "O245": 2.052, "O188": 2.161}, "iao_charge": 1.56, "iao_charge_in_the_clean_stack": 1.52}, {"atom": "Hf143", "bonds_angstrom": {"O244": 2.081, "O222": 2.095, "O246": 2.115, "O124": 2.142, "O108": 2.178, "O249": 2.246, "O76": 2.282}, "iao_charge": 1.56, "iao_charge_in_the_clean_stack": 1.55}], "new_bonds_angstrom": {"In13–O174": 2.27, "In29–O116": 2.4, "In31–N251": 2.33, "Hf134–O186": 2.43, "Hf139–O220": 2.29, "Hf139–O250": 2.51, "Hf145–N251": 2.18, "Hf149–N251": 2.34, "O197–N251": 1.33}, "broken_bonds_angstrom": {"In13–O90": 2.71, "O129–Hf131": 3.26, "Hf141–O197": 3.64, "Hf143–O186": 3.34, "Hf166–O197": 3.57, "Hf169–O183": 3.57}, "largest_move_of_a_host_atom_angstrom": {"within 5 Å": 1.76, "beyond": 1.08}, "hirshfeld_spins": {"N251": 0.48, "O197": 0.31}, "hyperfine_couplings_MHz": [{"atom": "In31", "isotope": "In-115", "isotropic": 123.3, "principal_values": [94.1, 98.4, 177.5]}, {"atom": "O197", "isotope": "O-17", "isotropic": -36.1, "principal_values": [-150.3, 19.1, 23.0]}, {"atom": "N251", "isotope": "N-14", "isotropic": 22.4, "principal_values": [-7.2, -5.2, 79.6]}, {"atom": "O191", "isotope": "O-17", "isotropic": -11.0, "principal_values": [-24.7, -4.6, -3.7]}], "localised_orbitals": [{"eV": 0.07, "spin": "up", "filling": 1.0, "share_on_the_near_atoms": 0.92, "largest_shares": {"N251": 0.41, "O197": 0.27}}, {"eV": 0.11, "spin": "up", "filling": 1.0, "share_on_the_near_atoms": 0.89, "largest_shares": {"N251": 0.41, "O197": 0.2, "O207": 0.1}}, {"eV": 0.37, "spin": "down", "filling": 1.0, "share_on_the_near_atoms": 0.91, "largest_shares": {"N251": 0.43, "O197": 0.21, "O207": 0.09}}, {"eV": 3.05, "spin": "down", "filling": 0.0, "share_on_the_near_atoms": 0.93, "largest_shares": {"N251": 0.41, "O197": 0.26, "In31": 0.07}}], "included_correction_for_periodic_images_eV": 0.11}, {"charge": "+1", "net_spin_moment_mu_B": 0, "atoms": [{"atom": "N251", "bonds_angstrom": {"O197": 1.461, "Hf145": 2.106, "In31": 2.198, "Hf149": 2.199}, "bond_angles_degrees": [75.1, 86.5, 93.6, 98.5, 124.9, 159.8], "iao_charge": -0.56}, {"atom": "O129", "bonds_angstrom": {"Hf169": 2.073, "Hf166": 2.082, "Hf147": 2.151}, "bond_angles_degrees": [106.4, 117.0, 133.7], "iao_charge": -0.76, "iao_charge_in_the_clean_stack": -0.78}, {"atom": "Hf131", "bonds_angstrom": {"O180": 2.0, "O218": 2.032, "O123": 2.054, "O177": 2.084, "O171": 2.167, "O56": 2.352}, "iao_charge": 1.57, "iao_charge_in_the_clean_stack": 1.6}, {"atom": "Hf141", "bonds_angstrom": {"O183": 1.938, "O201": 2.015, "O250": 2.037, "O245": 2.053, "O188": 2.169}, "iao_charge": 1.56, "iao_charge_in_the_clean_stack": 1.52}, {"atom": "O197", "bonds_angstrom": {"N251": 1.461, "Hf139": 2.134, "Hf145": 2.233}, "bond_angles_degrees": [65.7, 117.5, 153.5], "iao_charge": -0.5, "iao_charge_in_the_clean_stack": -0.74}, {"atom": "Hf166", "bonds_angstrom": {"O177": 2.026, "O129": 2.082, "O174": 2.085, "O183": 2.105, "O68": 2.192, "O204": 2.203, "O98": 2.295}, "iao_charge": 1.5, "iao_charge_in_the_clean_stack": 1.5}, {"atom": "Hf169", "bonds_angstrom": {"O186": 1.952, "O212": 1.997, "O129": 2.073, "O93": 2.122, "O98": 2.277, "O124": 2.315}, "iao_charge": 1.51, "iao_charge_in_the_clean_stack": 1.53}, {"atom": "O183", "bonds_angstrom": {"Hf141": 1.938, "Hf166": 2.105, "Hf134": 2.24}, "bond_angles_degrees": [89.1, 123.7, 144.3], "iao_charge": -0.75, "iao_charge_in_the_clean_stack": -0.79}], "new_bonds_angstrom": {"In29–O116": 2.47, "In31–N251": 2.2, "Hf139–O220": 2.38, "Hf139–O250": 2.57, "Hf145–O197": 2.23, "Hf145–N251": 2.11, "Hf149–N251": 2.2, "O197–N251": 1.46}, "broken_bonds_angstrom": {"O129–Hf131": 3.21, "Hf141–O197": 3.6, "Hf166–O197": 3.54, "Hf169–O183": 3.64}, "largest_move_of_a_host_atom_angstrom": {"within 5 Å": 1.7, "beyond": 0.64}, "localised_orbitals": [{"eV": 0.26, "spin": "both", "filling": 1.0, "share_on_the_near_atoms": 0.87, "largest_shares": {"N251": 0.42, "O197": 0.16, "O207": 0.13, "Hf145": 0.06}}, {"eV": 0.98, "spin": "both", "filling": 1.0, "share_on_the_near_atoms": 0.95, "largest_shares": {"N251": 0.42, "O197": 0.27}}], "included_correction_for_periodic_images_eV": 0.02}, {"charge": "0", "net_spin_moment_mu_B": 1, "atoms": [{"atom": "N251", "bonds_angstrom": {"Hf145": 2.158, "Hf149": 2.166, "In31": 2.175}, "bond_angles_degrees": [88.2, 95.2, 168.3], "iao_charge": -0.7}, {"atom": "In24", "bonds_angstrom": {"O107": 2.069, "O202": 2.093, "O84": 2.183, "O68": 2.194, "O174": 2.216}, "iao_charge_in_the_clean_stack": 1.22}, {"atom": "O61", "bonds_angstrom": {"In5": 2.076, "In7": 2.15, "In12": 2.292}, "bond_angles_degrees": [100.5, 119.0, 140.4], "iao_charge": -0.84}, {"atom": "O129", "bonds_angstrom": {"Hf169": 2.068, "Hf166": 2.075, "Hf147": 2.174}, "bond_angles_degrees": [105.5, 114.5, 131.0], "iao_charge": -0.76, "iao_charge_in_the_clean_stack": -0.78}, {"atom": "Hf131", "bonds_angstrom": {"O180": 2.013, "O218": 2.025, "O123": 2.061, "O177": 2.077, "O171": 2.184, "O56": 2.393}, "iao_charge": 1.58, "iao_charge_in_the_clean_stack": 1.6}, {"atom": "Hf166", "bonds_angstrom": {"O177": 2.042, "O129": 2.075, "O183": 2.081, "O174": 2.086, "O204": 2.174, "O68": 2.214, "O98": 2.33}, "iao_charge": 1.5, "iao_charge_in_the_clean_stack": 1.5}, {"atom": "O197", "bonds_angstrom": {"Hf139": 1.947, "Hf141": 1.995}, "bond_angles_degrees": [114.5], "iao_charge": -0.72, "iao_charge_in_the_clean_stack": -0.74}, {"atom": "Hf169", "bonds_angstrom": {"O186": 1.977, "O212": 2.002, "O129": 2.068, "O93": 2.124, "O98": 2.274, "O124": 2.352}, "iao_charge": 1.53, "iao_charge_in_the_clean_stack": 1.53}], "new_bonds_angstrom": {"In31–N251": 2.18, "Hf139–O220": 2.69, "Hf139–O250": 2.53, "Hf145–N251": 2.16, "Hf149–N251": 2.17}, "broken_bonds_angstrom": {"In24–O61": 2.86, "O129–Hf131": 3.01, "Hf166–O197": 3.12, "Hf169–O183": 3.15}, "largest_move_of_a_host_atom_angstrom": {"within 5 Å": 0.6, "beyond": 0.44}, "hirshfeld_spins": {"N251": 0.73}, "hyperfine_couplings_MHz": [{"atom": "N251", "isotope": "N-14", "isotropic": 23.6, "principal_values": [-15.2, -13.3, 99.3]}, {"atom": "O207", "isotope": "O-17", "isotropic": -27.5, "principal_values": [-58.4, -12.2, -11.9]}, {"atom": "O197", "isotope": "O-17", "isotropic": -18.5, "principal_values": [-29.1, -13.4, -13.1]}, {"atom": "Hf149", "isotope": "Hf-177", "isotropic": -24.0, "principal_values": [-25.4, -23.7, -23.0]}], "localised_orbitals": [{"eV": 0.06, "spin": "up", "filling": 1.0, "share_on_the_near_atoms": 0.81, "largest_shares": {"N251": 0.43, "O207": 0.08}}, {"eV": 0.16, "spin": "up", "filling": 1.0, "share_on_the_near_atoms": 0.71, "largest_shares": {"N251": 0.21, "O190": 0.2, "O197": 0.1, "O129": 0.09}}, {"eV": 0.41, "spin": "down", "filling": 1.0, "share_on_the_near_atoms": 0.88, "largest_shares": {"N251": 0.49, "O191": 0.09, "O190": 0.08}}, {"eV": 3.58, "spin": "down", "filling": 0.0, "share_on_the_near_atoms": 0.92, "largest_shares": {"N251": 0.58}}], "included_correction_for_periodic_images_eV": 0.0}, {"charge": "−1", "net_spin_moment_mu_B": 0, "atoms": [{"atom": "N251", "bonds_angstrom": {"Hf145": 2.083, "In31": 2.16, "Hf149": 2.167, "Hf139": 2.21}, "bond_angles_degrees": [90.9, 93.6, 95.9, 99.6, 120.7, 138.4], "iao_charge": -0.96}, {"atom": "In13", "bonds_angstrom": {"O60": 2.056, "O185": 2.056, "O84": 2.088, "O56": 2.109, "O174": 2.209}, "iao_charge": 1.18, "iao_charge_in_the_clean_stack": 1.19}, {"atom": "O90", "bonds_angstrom": {"In38": 2.108, "In1": 2.126, "Hf146": 2.228}, "bond_angles_degrees": [104.3, 104.5, 106.8], "iao_charge_in_the_clean_stack": -0.81}, {"atom": "O129", "bonds_angstrom": {"Hf169": 2.052, "Hf166": 2.113, "Hf147": 2.166}, "bond_angles_degrees": [105.9, 113.7, 130.0], "iao_charge": -0.77, "iao_charge_in_the_clean_stack": -0.78}, {"atom": "Hf131", "bonds_angstrom": {"O180": 2.009, "O218": 2.012, "O123": 2.065, "O177": 2.106, "O171": 2.236, "O56": 2.341}, "iao_charge": 1.59, "iao_charge_in_the_clean_stack": 1.6}, {"atom": "Hf169", "bonds_angstrom": {"O186": 1.991, "O212": 2.015, "O129": 2.052, "O93": 2.129, "O98": 2.315, "O124": 2.391}, "iao_charge": 1.54, "iao_charge_in_the_clean_stack": 1.53}, {"atom": "O183", "bonds_angstrom": {"Hf141": 2.078, "Hf166": 2.105, "Hf134": 2.144}, "bond_angles_degrees": [90.2, 105.3, 141.7], "iao_charge": -0.78, "iao_charge_in_the_clean_stack": -0.79}], "new_bonds_angstrom": {"In13–O174": 2.21, "In31–N251": 2.16, "Hf139–N251": 2.21, "Hf145–N251": 2.08, "Hf149–N251": 2.17}, "broken_bonds_angstrom": {"In13–O90": 2.88, "O129–Hf131": 3.05, "Hf169–O183": 2.9}, "largest_move_of_a_host_atom_angstrom": {"within 5 Å": 0.29, "beyond": 0.53}, "localised_orbitals": [{"eV": 0.31, "spin": "both", "filling": 1.0, "share_on_the_near_atoms": 0.61, "largest_shares": {"N251": 0.22, "O197": 0.14, "O183": 0.11, "O220": 0.06}}, {"eV": 0.73, "spin": "both", "filling": 1.0, "share_on_the_near_atoms": 0.87, "largest_shares": {"N251": 0.46, "O191": 0.09, "O197": 0.07, "O190": 0.07}}], "included_correction_for_periodic_images_eV": 0.04}], "higher_forms_with_the_passivant": {"charge +5": {"r²SCAN": [{"eV_higher": 0.27, "net_spin_moment_mu_B": 0, "new_bonds_angstrom": {"In2–O216": 2.39, "O95–Hf165": 2.47, "O119–Hf164": 2.2, "O130–Hf139": 2.25, "Hf134–O186": 2.27, "Hf139–O220": 2.07, "Hf139–O250": 2.36, "Hf145–O243": 2.59, "Hf149–O219": 2.19, "Hf149–N251": 2.41, "O197–N251": 1.22, "O243–N251": 1.28}, "broken_bonds_angstrom": {"In2–O79": 2.77, "In12–O220": 3.08, "In15–O111": 2.8, "In21–O113": 2.76, "O129–Hf131": 3.1, "Hf139–O243": 4.07, "Hf143–O186": 3.41, "Hf156–O243": 4.97}}]}, "charge +4": {"r²SCAN": [{"eV_higher": 0.45, "net_spin_moment_mu_B": 1, "new_bonds_angstrom": {"In2–O216": 2.41, "In31–N251": 2.54, "O95–Hf165": 2.35, "O119–Hf164": 2.19, "O130–Hf139": 2.47, "Hf134–O186": 2.3, "Hf139–O220": 2.1, "Hf139–O250": 2.36, "Hf145–N251": 2.54, "Hf149–O219": 2.2, "O197–N251": 1.33, "O243–N251": 1.34}, "broken_bonds_angstrom": {"In2–O79": 2.73, "In12–O220": 2.97, "In15–O111": 2.81, "In21–O113": 2.65, "O129–Hf131": 2.95, "Hf139–O243": 4.13, "Hf143–O186": 3.36, "Hf166–O197": 3.94, "Hf169–O183": 3.34}}, {"eV_higher": 0.55, "net_spin_moment_mu_B": 1, "new_bonds_angstrom": {"In29–O116": 2.44, "In31–O197": 2.46, "O119–Hf164": 2.2, "Hf134–O186": 2.28, "Hf139–O220": 2.14, "Hf139–O250": 2.55, "Hf139–N251": 2.37, "Hf141–N251": 2.58, "Hf149–O219": 2.24, "Hf169–O218": 2.55, "O197–N251": 1.37, "O243–N251": 1.33}, "broken_bonds_angstrom": {"O129–Hf131": 3.03, "Hf139–O243": 3.06, "Hf141–O197": 3.51, "Hf143–O186": 3.42, "Hf166–O197": 4.1, "Hf168–O244": 3.14, "Hf169–O183": 3.52}}, {"eV_higher": 0.7, "net_spin_moment_mu_B": 1, "new_bonds_angstrom": {"In2–O216": 2.43, "O119–Hf164": 2.24, "O130–Hf139": 2.32, "Hf134–O186": 2.27, "Hf138–O215": 2.61, "Hf139–O220": 2.1, "Hf139–O250": 2.36, "Hf149–O219": 2.24, "Hf169–O218": 2.52, "O197–N251": 1.32, "O243–N251": 1.37}, "broken_bonds_angstrom": {"In12–O220": 3.0, "In15–O111": 2.85, "In33–O184": 2.86, "O129–Hf131": 3.06, "Hf143–O186": 3.39, "Hf166–O197": 3.95, "Hf168–O244": 3.16, "Hf169–O183": 3.42}}, {"eV_higher": 0.73, "net_spin_moment_mu_B": 1, "new_bonds_angstrom": {"In2–O216": 2.4, "In29–O116": 2.4, "In31–N251": 2.46, "O119–Hf164": 2.29, "Hf134–O186": 2.31, "Hf139–O220": 2.19, "Hf139–O250": 2.38, "Hf145–O197": 2.33, "Hf149–O219": 2.29, "Hf169–O218": 2.46, "O197–N251": 1.33, "O243–N251": 1.36}, "broken_bonds_angstrom": {"In18–O116": 2.56, "O129–Hf131": 3.21, "Hf141–O197": 3.64, "Hf143–O186": 3.4, "Hf156–O243": 3.25, "Hf166–O197": 3.46, "Hf168–O244": 3.12, "Hf169–O183": 3.56}}, {"eV_higher": 1.5, "net_spin_moment_mu_B": 1, "new_bonds_angstrom": {"In29–O116": 2.33, "O119–Hf164": 2.16, "Hf134–O186": 2.29, "Hf138–O215": 2.68, "Hf139–O220": 2.14, "Hf139–O250": 2.34, "Hf145–N251": 2.33, "Hf149–O219": 2.23, "Hf169–O218": 2.47, "O197–N251": 1.16}, "broken_bonds_angstrom": {"In18–O116": 2.55, "O129–Hf131": 3.15, "Hf141–O197": 3.12, "Hf143–O186": 3.41, "Hf166–O197": 3.37, "Hf168–O244": 3.11, "Hf169–O183": 3.6}}]}, "charge +3": {"HSE06": [{"eV_higher": 0.24, "net_spin_moment_mu_B": 2, "new_bonds_angstrom": {"In13–O174": 2.3, "In29–O116": 2.37, "In31–N251": 2.43, "O119–Hf164": 2.26, "Hf134–O186": 2.31, "Hf139–O220": 2.19, "Hf139–O250": 2.4, "Hf145–N251": 2.44, "Hf149–O219": 2.38, "Hf149–N251": 2.61, "Hf169–O218": 2.68}, "broken_bonds_angstrom": {"In13–O90": 2.64, "In18–O116": 2.58, "O129–Hf131": 3.2, "Hf141–O197": 3.37, "Hf143–O186": 3.39, "Hf166–O197": 3.51, "Hf169–O183": 3.55}}], "r²SCAN": [{"eV_higher": 0.11, "net_spin_moment_mu_B": 2, "new_bonds_angstrom": {"In29–O116": 2.36, "In31–N251": 2.41, "O119–Hf164": 2.27, "Hf134–O186": 2.33, "Hf139–O220": 2.22, "Hf139–O250": 2.4, "Hf145–N251": 2.46, "Hf149–O219": 2.38, "Hf149–N251": 2.57, "Hf169–O218": 2.6, "O197–N251": 1.25}, "broken_bonds_angstrom": {"O129–Hf131": 3.19, "Hf141–O197": 3.4, "Hf143–O186": 3.38, "Hf166–O197": 3.52, "Hf169–O183": 3.58}}, {"eV_higher": 0.25, "net_spin_moment_mu_B": 2, "new_bonds_angstrom": {"In29–O116": 2.39, "In31–N251": 2.48, "Hf139–O220": 2.21, "Hf139–O250": 2.42, "Hf145–N251": 2.47, "Hf149–N251": 2.45, "O197–N251": 1.25}, "broken_bonds_angstrom": {"O129–Hf131": 3.14, "Hf141–O197": 3.44, "Hf166–O197": 3.48, "Hf169–O183": 3.63}}, {"eV_higher": 0.29, "net_spin_moment_mu_B": 0, "new_bonds_angstrom": {"In2–O216": 2.41, "In29–O116": 2.4, "In31–N251": 2.29, "O95–Hf165": 2.27, "O119–Hf164": 2.17, "Hf132–O243": 2.54, "Hf134–O186": 2.37, "Hf134–O243": 2.73, "Hf139–O220": 2.19, "Hf139–O250": 2.42, "Hf145–N251": 2.43, "Hf149–O219": 2.24, "O197–N251": 1.44, "O243–N251": 1.43}, "broken_bonds_angstrom": {"In2–O79": 2.75, "In12–O220": 2.53, "O129–Hf131": 3.02, "Hf135–O187": 2.91, "Hf139–O243": 4.3, "Hf141–O197": 2.95, "Hf143–O186": 3.39, "Hf156–O243": 5.27, "Hf166–O197": 4.32, "Hf169–O183": 3.53}}, {"eV_higher": 0.38, "net_spin_moment_mu_B": 0, "new_bonds_angstrom": {"In29–O116": 2.32, "In31–N251": 2.3, "O119–Hf164": 2.18, "Hf134–O186": 2.31, "Hf139–O220": 2.21, "Hf139–O250": 2.38, "Hf145–N251": 2.21, "Hf149–O219": 2.27, "Hf169–O218": 2.52, "O197–N251": 1.22}, "broken_bonds_angstrom": {"O129–Hf131": 3.14, "Hf141–O197": 3.24, "Hf143–O186": 3.38, "Hf166–O197": 3.45, "Hf168–O244": 3.12, "Hf169–O183": 3.58}}, {"eV_higher": 0.5, "net_spin_moment_mu_B": 0, "new_bonds_angstrom": {"In13–O174": 2.3, "In31–O207": 2.21, "Hf139–O220": 2.28, "Hf139–O250": 2.57, "Hf141–N251": 2.2, "Hf145–O197": 2.25, "Hf149–O207": 2.17, "Hf166–N251": 2.25, "Hf169–O218": 2.34, "O183–N251": 1.54, "O197–N251": 1.37}, "broken_bonds_angstrom": {"O129–Hf131": 3.47, "Hf133–O171": 3.31, "Hf141–O197": 3.19, "Hf163–O207": 4.04, "Hf166–O197": 3.15, "Hf169–O183": 3.88}}, {"eV_higher": 0.81, "net_spin_moment_mu_B": 0, "new_bonds_angstrom": {"In29–O116": 2.36, "In31–N251": 2.38, "Hf139–O220": 2.21, "Hf139–O250": 2.39, "Hf145–N251": 2.24, "Hf149–N251": 2.87}, "broken_bonds_angstrom": {"O129–Hf131": 3.2, "Hf141–O197": 3.28, "Hf166–O197": 3.44, "Hf169–O183": 3.68}}, {"eV_higher": 1.24, "net_spin_moment_mu_B": 0, "new_bonds_angstrom": {"In29–O116": 2.44, "In31–N251": 2.45, "O119–Hf164": 2.32, "O130–Hf139": 2.55, "Hf134–O186": 2.3, "Hf138–O215": 2.63, "Hf139–O220": 2.14, "Hf139–O250": 2.33, "Hf149–O219": 2.3, "Hf149–N251": 2.29, "Hf169–O218": 2.45, "O197–N251": 1.37, "O243–N251": 1.5}, "broken_bonds_angstrom": {"In12–O220": 2.79, "In15–O111": 2.8, "O129–Hf131": 3.15, "Hf139–O243": 3.18, "Hf143–O186": 3.37, "Hf166–O197": 3.93, "Hf168–O244": 3.13, "Hf169–O183": 3.46}}, {"eV_higher": 1.7, "net_spin_moment_mu_B": 0, "new_bonds_angstrom": {"In2–O216": 2.34, "In8–O64": 2.42, "In13–O174": 2.34, "In17–O57": 2.33, "In31–O185": 2.44, "In31–N251": 2.39, "Hf139–O250": 2.26, "Hf139–N251": 2.23, "Hf145–N251": 2.85, "Hf149–O219": 2.3, "O243–N251": 1.26}, "broken_bonds_angstrom": {"In2–O79": 2.96, "In8–O239": 2.95, "In17–O126": 2.93, "In21–O113": 2.63, "In46–O225": 3.08, "In47–O185": 2.72, "Hf156–O243": 3.53}}]}, "charge +2": {"r²SCAN": [{"eV_higher": 0.05, "net_spin_moment_mu_B": 1, "new_bonds_angstrom": {"In29–O116": 2.39, "In31–N251": 2.33, "Hf134–O186": 2.46, "Hf139–O220": 2.31, "Hf139–O250": 2.48, "Hf145–N251": 2.19, "Hf149–N251": 2.34, "O197–N251": 1.35}, "broken_bonds_angstrom": {"O129–Hf131": 3.19, "Hf141–O197": 3.61, "Hf143–O186": 3.32, "Hf166–O197": 3.55, "Hf169–O183": 3.57}}, {"eV_higher": 0.09, "net_spin_moment_mu_B": 1, "new_bonds_angstrom": {"In29–O116": 2.41, "In31–N251": 2.34, "Hf139–O220": 2.31, "Hf139–O250": 2.46, "Hf145–N251": 2.18, "Hf149–N251": 2.33, "O197–N251": 1.35}, "broken_bonds_angstrom": {"O129–Hf131": 3.19, "Hf141–O197": 3.6, "Hf166–O197": 3.54, "Hf169–O183": 3.69}}, {"eV_higher": 0.76, "net_spin_moment_mu_B": 1, "new_bonds_angstrom": {"In29–O116": 2.45, "In31–O218": 2.22, "Hf139–O220": 2.43, "Hf139–N251": 2.18, "Hf141–N251": 2.16, "Hf145–O197": 2.33, "O197–N251": 1.34}, "broken_bonds_angstrom": {"O129–Hf147": 3.09, "Hf141–O197": 3.49, "Hf166–O197": 3.66}}, {"eV_higher": 0.79, "net_spin_moment_mu_B": 1, "new_bonds_angstrom": {"In29–O116": 2.4, "Hf139–O250": 2.38, "Hf139–N251": 2.23, "Hf145–N251": 2.27, "Hf149–O219": 2.53, "Hf169–O218": 2.74, "O197–N251": 1.35}, "broken_bonds_angstrom": {"In3–O185": 2.79, "Hf166–O197": 3.01, "Hf169–O183": 2.98}}, {"eV_higher": 1.07, "net_spin_moment_mu_B": 1, "new_bonds_angstrom": {"In2–O216": 2.36, "In8–O64": 2.48, "In13–O174": 2.33, "In17–O57": 2.36, "In31–N251": 2.34, "Hf139–O250": 2.35, "Hf139–N251": 2.3, "Hf145–N251": 2.76, "Hf149–O219": 2.41, "O243–N251": 1.38}, "broken_bonds_angstrom": {"In2–O79": 2.94, "In8–O239": 2.9, "In17–O126": 2.95, "In46–O225": 3.02, "Hf156–O243": 3.45}}, {"eV_higher": 1.1, "net_spin_moment_mu_B": 1, "new_bonds_angstrom": {"In2–O216": 2.38, "In13–O174": 2.35, "In31–N251": 2.34, "Hf139–O250": 2.35, "Hf139–N251": 2.3, "Hf145–N251": 2.76, "Hf149–O219": 2.41, "O243–N251": 1.38}, "broken_bonds_angstrom": {"In2–O79": 2.88, "In17–O126": 2.91, "In46–O225": 2.76, "In47–O185": 2.58, "Hf156–O243": 3.45}}]}, "charge +1": {"r²SCAN": [{"eV_higher": 0.35, "net_spin_moment_mu_B": 0, "new_bonds_angstrom": {"In29–O116": 2.42, "In31–N251": 2.31, "Hf134–O197": 2.5, "Hf138–O227": 2.62, "Hf139–O250": 2.47, "Hf139–N251": 2.26, "Hf145–N251": 2.2, "Hf149–O197": 2.14, "O197–N251": 1.49}, "broken_bonds_angstrom": {"O129–Hf131": 3.1, "Hf139–O197": 3.3, "Hf141–O197": 4.04, "Hf166–O197": 4.09, "Hf169–O183": 3.78}}, {"eV_higher": 0.39, "net_spin_moment_mu_B": 0, "new_bonds_angstrom": {"In29–O116": 2.42, "In31–N251": 2.29, "Hf132–N251": 2.44, "Hf139–O250": 2.52, "Hf145–O197": 2.03, "Hf145–N251": 2.22, "Hf149–N251": 2.29, "Hf169–O218": 2.29, "O207–N251": 1.5}, "broken_bonds_angstrom": {"O129–Hf131": 3.21, "Hf141–O197": 3.55, "Hf166–O197": 3.3, "Hf169–O183": 3.66}}, {"eV_higher": 0.48, "net_spin_moment_mu_B": 0, "new_bonds_angstrom": {"In29–O116": 2.41, "In31–O197": 2.26, "Hf139–O220": 2.76, "Hf139–O250": 2.43, "Hf139–N251": 2.09, "Hf145–O197": 2.16, "Hf145–N251": 2.15, "Hf149–O197": 2.21, "O197–N251": 1.51}, "broken_bonds_angstrom": {"O129–Hf131": 3.1, "Hf139–O197": 3.03, "Hf141–O197": 4.49, "Hf166–O197": 4.4, "Hf169–O183": 3.53}}, {"eV_higher": 0.53, "net_spin_moment_mu_B": 0, "new_bonds_angstrom": {"In31–N251": 2.22, "Hf139–O220": 2.75, "Hf139–O250": 2.45, "Hf145–N251": 2.18, "Hf149–N251": 2.29, "Hf169–O218": 2.53, "O207–N251": 1.54}, "broken_bonds_angstrom": {"O129–Hf131": 3.04, "Hf166–O197": 3.05, "Hf169–O183": 3.15}}, {"eV_higher": 0.77, "net_spin_moment_mu_B": 0, "new_bonds_angstrom": {"In29–O116": 2.37, "In31–O218": 2.41, "Hf139–O250": 2.48, "Hf139–N251": 2.14, "Hf145–N251": 2.18, "O197–N251": 1.5}, "broken_bonds_angstrom": {"O129–Hf147": 2.94, "Hf166–O197": 3.25}}, {"eV_higher": 0.88, "net_spin_moment_mu_B": 0, "new_bonds_angstrom": {"In29–O116": 2.43, "Hf139–O250": 2.33, "Hf139–N251": 2.11, "Hf141–N251": 2.02, "Hf145–O197": 2.21, "Hf149–O219": 2.51, "O197–N251": 1.44}, "broken_bonds_angstrom": {"Hf141–O197": 3.44, "Hf166–O197": 3.49}}, {"eV_higher": 1.0, "net_spin_moment_mu_B": 0, "new_bonds_angstrom": {"In13–O174": 2.33, "In31–N251": 2.2, "Hf139–O250": 2.57, "Hf139–N251": 2.21, "Hf145–N251": 2.25, "Hf149–O219": 2.57, "O243–N251": 1.51}, "broken_bonds_angstrom": {"In2–O79": 2.71, "In21–O113": 2.77, "Hf156–O243": 3.72}}, {"eV_higher": 1.33, "net_spin_moment_mu_B": 2, "new_bonds_angstrom": {"In31–N251": 2.33, "Hf139–O250": 2.34, "Hf145–N251": 2.26, "Hf149–N251": 2.33}, "broken_bonds_angstrom": {"Hf166–O197": 2.93}}]}, "charge 0": {"HSE06": [{"eV_higher": 0.18, "net_spin_moment_mu_B": 1, "new_bonds_angstrom": {"In31–N251": 2.22, "Hf139–N251": 2.22, "Hf145–N251": 2.18, "Hf149–N251": 2.47}}], "r²SCAN": [{"eV_higher": 0.1, "net_spin_moment_mu_B": 1, "new_bonds_angstrom": {"In31–N251": 2.23, "Hf139–N251": 2.22, "Hf145–N251": 2.18, "Hf149–N251": 2.45}}, {"eV_higher": 0.39, "net_spin_moment_mu_B": 1, "new_bonds_angstrom": {"In29–O116": 2.36, "In31–N251": 2.22, "In51–O61": 2.44, "Hf132–N251": 2.54, "Hf139–O220": 2.8, "Hf139–O250": 2.25, "Hf145–O197": 2.13, "Hf145–N251": 2.13, "Hf149–N251": 2.13, "Hf162–O219": 2.5, "Hf169–O218": 2.45}, "broken_bonds_angstrom": {"In24–O61": 3.22, "In51–O83": 2.58, "O129–Hf131": 3.15, "Hf141–O197": 3.4, "Hf142–O250": 3.14, "Hf157–O181": 3.14, "Hf166–O197": 3.2, "Hf169–O183": 3.61}}]}, "charge −1": {"r²SCAN": [{"eV_higher": 0.58, "net_spin_moment_mu_B": 0, "new_bonds_angstrom": {"In13–O174": 2.18, "In29–O116": 2.29, "In31–N251": 2.25, "Hf139–O250": 2.44, "Hf139–N251": 2.22, "Hf144–O243": 2.04, "Hf145–N251": 2.13, "Hf147–O243": 2.11, "Hf149–O197": 2.01, "Hf149–N251": 2.23, "Hf156–O197": 2.09}, "broken_bonds_angstrom": {"In13–O90": 2.81, "O129–Hf131": 3.4, "Hf139–O243": 4.96, "Hf141–O197": 3.62, "Hf149–O243": 3.75, "Hf166–O197": 5.78, "Hf169–O183": 3.94}}, {"eV_higher": 0.74, "net_spin_moment_mu_B": 0, "new_bonds_angstrom": {"In16–O184": 2.48, "In29–O116": 2.34, "In31–N251": 2.17, "In51–O61": 2.36, "O118–Hf165": 2.47, "Hf132–N251": 2.2, "Hf139–O250": 2.25, "Hf145–O197": 2.16, "Hf145–N251": 2.16, "Hf149–N251": 2.05, "Hf162–O219": 2.41, "Hf169–O218": 2.23}, "broken_bonds_angstrom": {"In24–O61": 3.29, "In51–O83": 2.65, "O118–Hf154": 3.08, "O129–Hf131": 3.19, "Hf141–O197": 3.4, "Hf142–O250": 3.18, "Hf157–O181": 3.24, "Hf166–O197": 3.2, "Hf169–O183": 3.69}}]}}, "run_times": ["r²SCAN relaxation in our DFT code, 49 runs (249 to 250 atoms): 114 to 3,172 s each on 16 vCPUs (AMD EPYC, Intel Xeon, Intel Xeon 6975P-C).", "search of the defect's forms with the learned potential PET-MAD, 4 runs (249 to 250 atoms): 227 to 549 s each on 16 vCPUs (AMD EPYC, Intel Xeon).", "r²SCAN single point with a search for lower states in our DFT code, 5 runs (249 to 250 atoms): 163 to 250 s each on 32 vCPUs (AMD EPYC).", "r²SCAN rough single points on the proposed forms in our DFT code, 9 runs (249 to 250 atoms): 85 to 396 s each on 16 vCPUs (AMD EPYC, AMD EPYC 9755, Intel Xeon).", "relaxations with a learned potential, and not DFT, 15 runs (249 to 250 atoms): 8 to 21 s each on one shared H100.", "HSE06 relaxation in our DFT code, 4 runs (249 to 250 atoms): 20 to 52 s each on one H200.", "HSE06 single point with a search for lower states in our DFT code, 3 runs (249 to 250 atoms): 55 to 59 s each on one H200.", "r²SCAN relaxation in our DFT code, 24 runs (250 atoms): 19 to 48 s each on one H100.", "r²SCAN single point with a search for lower states in our DFT code, 8 runs (250 atoms): 17 to 47 s each on one H100.", "HSE06 relaxation in our DFT code, 10 runs (250 atoms): 26 to 65 s each on one H100.", "HSE06 single point with a search for lower states in our DFT code, 7 runs (250 atoms): 60 to 77 s each on one H100.", "HISS single point with a search for lower states in our DFT code, 3 runs (249 to 250 atoms): 73 to 83 s each on one H200.", "TASK single point with a search for lower states in our DFT code, 3 runs (249 to 250 atoms): 154 to 370 s each on 32 vCPUs (AMD EPYC).", "HISS single point with a search for lower states in our DFT code, 7 runs (250 atoms): 73 to 130 s each on one H100.", "TASK single point with a search for lower states in our DFT code, 7 runs (250 atoms): 18 to 30 s each on one H100."]}